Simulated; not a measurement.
{"formula": "C32H20Cl4Cu2N2O8", "space_group": "C2/m", "property": "orbital make-up of the electronic states", "method": {"name": "r²SCAN+rVV10, with Löwdin's projections of the states", "program": "our DFT code", "known_error": "In our tests on 61 crystals, our DFT code and VASP agreed within 0.05 eV on a centre and 1 point on a share nine times in ten, but another choice of orbitals often changes a share by 10 to 60% of itself, and typically moves a centre by 0.1 eV, or by 0.3 for an early metal's d and 0.7 for a metal's p."}, "notes": ["Our DFT code projects the states on free atoms' orbitals, made orthogonal by Löwdin's method, and our own script averages over energy, so counts and shares are approximate.", "A shell's centre is the mean energy of the middle 80% of its filled states, over all its element's atoms, and its marks are the means around their 10% and 90% points. Its count includes its share of the bonds, so a formally empty shell has one too.", "Energies are from the valence-band top, and states are counted down to −12 eV. A shell may have gaps between its marks, so its centre is a mean and needn't be a level. Weight in a distant band can pull a mark far out, and the centre too.", "The shares of the highest filled and the lowest empty state are means over any states that are degenerate with them. Those within 0.3 eV can differ, since a flatter band nearby can outweigh that state.", "The rest of the states lies in shells that aren't named, such as most elements' outer s, or in no orbital, as between the atoms. Most metals' empty p shells aren't projected on, so their neighbours' counts and shares take in part of that weight.", "The remaining notes are on the crystal's structure and ground state.", "r²SCAN binds monovalent Cu in oxides too weakly against divalent Cu and the metal, by about 0.1 eV for each Cu atom in our test against measurement. So it makes Cu₂O unstable against CuO and Cu, though the real one is stable. r²SCAN binds monovalent Cu in halides too weakly against divalent Cu and the metal, by 0.3 to 0.5 eV for each Cu atom in our tests against measurement. So it makes the real CuCl, CuBr and CuI unstable, and halides with less Cu too stable.", "Without a U, the gap in r²SCAN+rVV10 of a compound with moments on an open d shell can be several times too narrow.", "r²SCAN+rVV10 can choose the wrong magnetic order, or give one to a crystal that really has none."], "caution": "Some of these results are doubtful; see the notes after them.", "values": {"filled_shells": {"N 2p": {"electrons_per_atom": 3.2, "centre_eV": -4.76, "lower_mark_eV": -8.6, "upper_mark_eV": -1.5}, "H 1s": {"electrons_per_atom": 0.7, "centre_eV": -6.34, "lower_mark_eV": -10.2, "upper_mark_eV": -3.7}, "Cu 3d": {"electrons_per_atom": 9.2, "centre_eV": -2.37, "lower_mark_eV": -4.7, "upper_mark_eV": -0.7}, "C 2p": {"electrons_per_atom": 2.6, "centre_eV": -5.43, "lower_mark_eV": -9.9, "upper_mark_eV": -1.6}, "O 2p": {"electrons_per_atom": 4.7, "centre_eV": -4.31, "lower_mark_eV": -8.2, "upper_mark_eV": -1.5}, "Cl 3p": {"electrons_per_atom": 5.1, "centre_eV": -3.83, "lower_mark_eV": -7.2, "upper_mark_eV": -1.9}}, "shares_within_0.3_eV_of_the_valence_band_top_percent": {"Cu 3d": 65, "N 2p": 13, "O 2p": 10, "C 2p": 3, "H 1s": 1, "the rest": 8}, "shares_within_0.3_eV_of_the_conduction_band_bottom_percent": {"Cu 3d": 62, "O 2p": 29, "C 2p": 4, "the rest": 5}, "shares_of_the_highest_filled_state_percent": {"Cu 3d": 60, "N 2p": 16, "O 2p": 10, "C 2p": 4, "H 1s": 2, "the rest": 8}, "shares_of_the_lowest_empty_state_percent": {"Cu 3d": 62, "O 2p": 29, "C 2p": 4, "the rest": 5}}, "structure": {"cell": {"a": 16.185, "b": 9.658, "c": 12.18, "beta": 122.84}, "sites": [["N", "4g", 0, 0.1432, 0], ["H", "8j", 0.0242, 0.2227, 0.7535], ["H", "8j", 0.1179, 0.2785, 0.4049], ["H", "8j", 0.1513, 0.1311, 0.1202], ["H", "8j", 0.1467, 0.2777, 0.6268], ["H", "8j", 0.2059, 0.2216, 0.878], ["Cu", "4g", 0, 0.3682, 0], ["C", "4i", 0.0142, 0, 0.739], ["C", "4i", 0.2172, 0, 0.8817], ["C", "4i", 0.3255, 0, 0.9435], ["C", "4i", 0.3554, 0, 0.364], ["C", "4i", 0.3896, 0, 0.6122], ["C", "4i", 0.4246, 0, 0.7536], ["C", "8j", 0.0639, 0.1258, 0.7773], ["C", "8j", 0.0838, 0.0718, 0.0666], ["C", "8j", 0.1227, 0.3753, 0.4528], ["C", "8j", 0.1396, 0.3743, 0.5772], ["C", "8j", 0.1658, 0.1248, 0.8487], ["O", "8j", 0.0599, 0.3836, 0.191], ["O", "8j", 0.1326, 0.3834, 0.0343], ["Cl", "4i", 0.1138, 0, 0.3599], ["Cl", "4i", 0.3438, 0, 0.2136]], "relaxed_in": "r²SCAN+rVV10", "starting_structure": "a measured one from the Crystallography Open Database"}, "ground_state": {"method": "r²SCAN+rVV10", "program": "our DFT code", "energy_above_hull_meV_per_atom": 265, "magnetic_order": "antiferromagnetic"}, "notes_on_the_results": {"notes": ["What a shell has below the lowest energy that is counted, as in the 2s bands of N, O and F, is left out, so its count can be short. That limit may run through a band here, so the marks and centres of H 1s may depend on it."]}, "run_times": {"this_property": ["Our DFT code, r²SCAN+rVV10 single point with density of states (68 atoms, 4×4×4 k-mesh, 8×8×8 k-mesh for the density of states, spin-polarised): 17 min on 16 vCPUs (AMD EPYC)."]}}